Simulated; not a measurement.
{"formula": "NiRhAsO6", "space_group": "P-31c", "property": "relaxed structure and formation energy", "method": {"name": "r²SCAN+U (U = 2.4 eV on Ni)", "program": "dft", "known_error": "On oxides and halides with a U in our tests, it missed measured formation enthalpies by 0.03 eV per atom and volumes by 1% on average. Its competing phases and elements may have used one too. Put on one zero, their energies agreed within 0.13 meV per atom in nine of ten, but about one magnetic run in fifty ended in another state."}, "notes": ["A learned potential took the relaxation's first steps, and DFT finished it. No distortion of lower symmetry was looked for, except any that an order of spins or orbitals brings, so the crystal may be unstable against one.", "The hull is built from a list of measured and predicted phases of these elements, in the same method. Most of those were relaxed by a learned potential and then loosely by DFT, which in a few left the potential's cell as it was.", "The energies of the metals with a U, and of O₂, F₂ and Cl₂, each have a shift that is fitted to measured formation enthalpies.", "The states at the Fermi level are averaged over about 0.1 eV.", "Our list of phases has no other structure of this formula, so none was compared.", "The calculation leaves out spin–orbit coupling, which is strong on Rh, and can change or remove the moments, and with them the order and any gap.", "r²SCAN+U can choose the wrong magnetic order, or give one to a crystal that really has none."], "caution": "Some of these results are doubtful; see the notes after them.", "structure": {"cell": {"a": 4.929, "c": 8.638}, "sites": [["Ni", "2b", 0, 0, 0], ["Rh", "2c", "1/3", "2/3", 0.25], ["As", "2d", "2/3", "1/3", 0.25], ["O", "12i", 0.0174, 0.3616, 0.6329]], "relaxed_in": "r²SCAN+U (U = 2.4 eV on Ni)", "before_relaxation": {"source": "a calculated one from the Alexandria database", "space_group": "P-31c", "cell": {"a": 5.018, "c": 8.757}, "sites": [["Ni", "2b", 0, 0, 0], ["Rh", "2c", "1/3", "2/3", 0.25], ["As", "2d", "2/3", "1/3", 0.25], ["O", "12i", 0.0173, 0.36, 0.6334]]}}, "values": {"formation_energy_eV_per_atom": -1.13, "energy_above_hull_meV_per_atom": 86, "band_gap_eV": 0.0, "states_at_fermi_level_per_eV_per_atom": 0.13, "unenhanced_sommerfeld_coefficient_mJ_per_K2_per_mol_of_atoms": 0.32, "density_g_per_cm3": 6.08, "volume_Å3_per_atom": 10.1, "magnetic_order": "ferrimagnetic", "kind_of_order_is_decided_in_this_method": true, "net_moment_μB_per_formula_unit": 0.0, "dimensions_of_bonding": 3, "is_polar": false, "nearest_neighbours_Å": {"As–O": 1.84, "Rh–O": 1.95, "Ni–O": 2.09}, "neighbours": {"Ni": "6 O at 2.09 Å [NiO₆ octahedron]", "Rh": "6 O at 1.95 Å [RhO₆ octahedron, angles 79 to 95°]", "As": "6 O at 1.84 Å [AsO₆ octahedron, angles 85 to 93°]", "O": "1 As at 1.84 Å, 1 Rh at 1.95 Å and 1 Ni at 2.09 Å"}, "shortest_distances_of_other_pairs_Å": {"Ni–Rh": 3.57}, "lowest_mixture_of_other_formulas": [{"formula": "Ni3(AsO4)2", "space_group": "Cmce", "share_of_atoms": 0.361, "formation_energy_eV_per_atom": -1.414, "structure_is_from": "the Materials Project"}, {"formula": "RhO2", "space_group": "P4_2/mnm", "share_of_atoms": 0.333, "formation_energy_eV_per_atom": -1.055, "structure_is_from": "the Materials Project"}, {"formula": "NiAs2O6", "space_group": "P-31m", "share_of_atoms": 0.25, "formation_energy_eV_per_atom": -1.414, "structure_is_from": "the Materials Project"}, {"formula": "O2", "share_of_atoms": 0.056}], "energy_above_that_mixture_meV_per_atom": 86}, "notes_on_the_results": {"notes": ["Through its 6 O, Ni shares corners with 6 Rh and 6 As. Through its 6 O, Rh shares edges with 3 As, and corners with 6 Ni. Through its 6 O, As shares edges with 3 Rh, and corners with 6 Ni.", "The formation energy is relative to Ni's fitted energy, fcc Rh, black As (not its usual form) and O₂'s fitted energy.", "The relaxed crystal is itself among the listed phases, one from Alexandria.", "The Ni and Rh ions lie on a symmetry axis and, by a rough count from the net moment, may have their d level partly filled, and no run started from a Jahn–Teller distortion that alternates from ion to ion. So r²SCAN+U could have missed a gap that needs such a distortion, or an order of the orbitals or charges.", "Occupations of the d shells' natural orbitals, out of 1 for each spin, with U = 2.4 eV on Ni: Ni, majority 1.00, 0.99 × 2, 0.98 × 2 and minority 1.00, 0.99 × 2, 0.12 × 2.", "The electrons with a U may settle in several states, and this is the lowest that a search found in this cell.", "It has no gap, as the valence and conduction bands overlap, by at least 0.22 eV.", "The crystal comes out as a metal with its U, which suits insulators: a U favours moments, and an order of charges or orbitals that would open a gap can be missed."]}, "run_times": {"relaxation_and_ground_state": ["The learned potential PET-OMat, first guess at the structure, which DFT may not use (18 atoms): 8 s on 4 vCPUs (Intel Xeon).", "r²SCAN+U single point, 9 runs (18 atoms): from 10 s (48 k-points, spin-polarised, light settings) to 64 s (196 k-points, spin-polarised, light settings) on 4 vCPUs, summing to 3.8 min.", "r²SCAN+U single point, 8 runs (spin-polarised): from 11 s (18 atoms, 196 k-points, light settings) to 45 s (36 atoms, 96 k-points, light settings) on 16 vCPUs (AMD EPYC), summing to 3.3 min.", "r²SCAN+U search for the lowest filling of the orbitals, 2 runs (18 atoms, 18 k-points, spin-polarised, light settings): 19 to 39 s each on 4 vCPUs.", "r²SCAN+U relaxation, 3 runs (spin-polarised): from 20 s (18 atoms, 320 k-points, 5 steps) to 3.4 min (36 atoms, 108 k-points, 9 steps) on 16 vCPUs (AMD EPYC), summing to 4.2 min.", "r²SCAN+U single point with band energies, 5 runs (18 atoms, 600 k-points, spin-polarised): from 16 s (bands at 6 k-points) to 43 s (bands at 476 k-points) on 16 vCPUs (AMD EPYC), summing to 2.1 min.", "Together these used 2.9 vCPU-hours."]}}